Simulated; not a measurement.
{"series": "Ions by the loss of F from NbF5L (L neutral), in the gas", "what_changes": "the ligand L", "about": "These values are gathered from the members' own records, and the series may have further members that aren't given here. A pair of members is compared in the methods that have both. The methods disagree on it if two put it in opposite orders, each by more than any stated margin, and it's otherwise too close to tell if one is within that margin. Signs are counted likewise. A percentage is null where the mean size is within the margin. Agreement between methods doesn't show that they're right.", "quantities": [{"quantity": "the threshold at 0 K of dissociative attachment, with the electron on what is lost, in eV"}, {"quantity": "the threshold at 0 K of dissociative ionisation, in eV", "methods_and_checks": ["A threshold is the least energy that an electron has to bring for the parts at rest, with no barrier or resonance calculated, and a negative one means that the step gives out energy. Single points in PySCF, in a triple-zeta basis with diffuse functions (quadruple zeta for CCSD(T)), on ωB97X-D3(BJ) structures, with a shared spin–orbit shift and, unless the value is vertical, zero-point energy. A member may never have been made. Each ion has the lowest form that any start reached. Other isomers weren't searched for, and may lie lower. The check that follows covers only the members that are marked as within it. On 16 measured thresholds of dissociative ionisation (of halomethanes, three hydrides and three carbonyls), ωB97M-V is off by a mean of 0.25 eV (2.1%), which passes the limit of 3% that was set beforehand, as do its trends."], "members": [{"member": "e⁻ + NbF5(C2H4) → NbF4(C2H4)⁺ + F + 2 e⁻ (L = C2H4, ethylene)", "ωB97M-V": 12.83, "PBE0-D3(BJ)": 12.67, "r²SCAN-D4": 12.84, "B2GP-PLYP-D3(BJ)": 12.81}, {"member": "e⁻ + NbF5(CO) → NbF4(CO)⁺ + F + 2 e⁻ (L = CO, carbonyl)", "ωB97M-V": 13.08, "PBE0-D3(BJ)": 12.93, "r²SCAN-D4": 13.09, "B2GP-PLYP-D3(BJ)": 13.04}, {"member": "e⁻ + NbF5(PH3) → NbF4(PH3)⁺ + F + 2 e⁻ (L = PH3, phosphine)", "ωB97M-V": 12.65, "PBE0-D3(BJ)": 12.46, "r²SCAN-D4": 12.63, "B2GP-PLYP-D3(BJ)": 12.6, "CCSD(T)": 12.67}, {"member": "e⁻ + NbF5(PMe3) → NbF4(PMe3)⁺ + F + 2 e⁻ (L = PMe3, trimethylphosphine)", "ωB97M-V": 12.04, "PBE0-D3(BJ)": 11.79, "r²SCAN-D4": 11.95, "B2GP-PLYP-D3(BJ)": 11.98}, {"member": "e⁻ + NbF5(AsH3) → NbF4(AsH3)⁺ + F + 2 e⁻ (L = AsH3, arsine)", "ωB97M-V": 12.69, "PBE0-D3(BJ)": 12.51, "r²SCAN-D4": 12.68, "B2GP-PLYP-D3(BJ)": 12.64, "CCSD(T)": 12.7}, {"member": "e⁻ + NbF5(NH3) → NbF4(NH3)⁺ + F + 2 e⁻ (L = NH3, ammine)", "ωB97M-V": 12.61, "PBE0-D3(BJ)": 12.44, "r²SCAN-D4": 12.6, "B2GP-PLYP-D3(BJ)": 12.59, "CCSD(T)": 12.66}, {"member": "e⁻ + NbF5(NHMe2) → NbF4(NHMe2)⁺ + F + 2 e⁻ (L = NHMe2, dimethylamine)", "ωB97M-V": 12.39, "PBE0-D3(BJ)": 12.2, "r²SCAN-D4": 12.37, "B2GP-PLYP-D3(BJ)": 12.35}, {"member": "e⁻ + NbF5(NMe3) → NbF4(NMe3)⁺ + F + 2 e⁻ (L = NMe3, trimethylamine)", "ωB97M-V": 12.23, "PBE0-D3(BJ)": 12.03, "r²SCAN-D4": 12.21, "B2GP-PLYP-D3(BJ)": 12.18}, {"member": "e⁻ + NbF5(py) → NbF4(py)⁺ + F + 2 e⁻ (L = py, pyridine)", "ωB97M-V": 12.18, "PBE0-D3(BJ)": 11.98, "r²SCAN-D4": 12.16, "B2GP-PLYP-D3(BJ)": 12.14}, {"member": "e⁻ + NbF5(NCMe) → NbF4(NCMe)⁺ + F + 2 e⁻ (L = NCMe, acetonitrile)", "ωB97M-V": 12.14, "PBE0-D3(BJ)": 11.96, "r²SCAN-D4": 12.12, "B2GP-PLYP-D3(BJ)": 12.13}, {"member": "e⁻ + NbF5(OH2) → NbF4(OH2)⁺ + F + 2 e⁻ (L = OH2, aqua)", "ωB97M-V": 12.68, "PBE0-D3(BJ)": 12.53, "r²SCAN-D4": 12.69, "B2GP-PLYP-D3(BJ)": 12.66, "CCSD(T)": 12.74}, {"member": "e⁻ + NbF5(OMe2) → NbF4(OMe2)⁺ + F + 2 e⁻ (L = OMe2, dimethyl ether)", "ωB97M-V": 12.41, "PBE0-D3(BJ)": 12.22, "r²SCAN-D4": 12.38, "B2GP-PLYP-D3(BJ)": 12.36}, {"member": "e⁻ + NbF5(SMe2) → NbF4(SMe2)⁺ + F + 2 e⁻ (L = SMe2, dimethyl sulfide)", "ωB97M-V": 12.47, "PBE0-D3(BJ)": 12.22, "r²SCAN-D4": 12.37, "B2GP-PLYP-D3(BJ)": 12.4}], "agreement": {"margin": 0.05, "all methods": {"on_each_member's_sign": {"agree": 13, "disagree": 0}, "on_each_pair's_order": {"agree": 67, "disagree": 0, "too_close_to_tell": 11}}, "PBE0-D3(BJ) against ωB97M-V": {"on_each_member's_sign": {"agree": 13, "disagree": 0}, "on_each_pair's_order": {"agree": 69, "disagree": 0, "too_close_to_tell": 9}, "mean_difference": -0.189, "mean_absolute_difference_as_percent_of_the_mean_size": 1.5, "mean_absolute_difference_in_changes_between_members_as_percent_of_their_mean_size": 10.0}, "r²SCAN-D4 against ωB97M-V": {"on_each_member's_sign": {"agree": 13, "disagree": 0}, "on_each_pair's_order": {"agree": 69, "disagree": 0, "too_close_to_tell": 9}, "mean_difference": -0.0238, "mean_absolute_difference_as_percent_of_the_mean_size": 0.2, "mean_absolute_difference_in_changes_between_members_as_percent_of_their_mean_size": 9.9}, "B2GP-PLYP-D3(BJ) against ωB97M-V": {"on_each_member's_sign": {"agree": 13, "disagree": 0}, "on_each_pair's_order": {"agree": 67, "disagree": 0, "too_close_to_tell": 11}, "mean_difference": -0.04, "mean_absolute_difference_as_percent_of_the_mean_size": 0.3, "mean_absolute_difference_in_changes_between_members_as_percent_of_their_mean_size": 5.8}, "CCSD(T) against ωB97M-V": {"on_each_member's_sign": {"agree": 4, "disagree": 0}, "on_each_pair's_order": {"agree": 1, "disagree": 0, "too_close_to_tell": 5}, "mean_difference": 0.035, "mean_absolute_difference_as_percent_of_the_mean_size": 0.3, "mean_absolute_difference_in_changes_between_members_as_percent_of_their_mean_size": null}}}, {"quantity": "the threshold at 0 K of dissociative attachment, with the electron on what remains, in eV"}]}